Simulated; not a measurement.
{"formula": "Zr3PtC", "space_group": "Imma", "property": "Bader charges", "method": {"name": "r²SCAN, with Bader's analysis of the density", "program": "our DFT code", "known_error": "In our tests on over 100 crystals, our DFT code's and VASP's mean charges of an element differed by 0.01 e in the median, and by about 0.3 e at most, in perchlorates, where our DFT code's match a calculation with all the electrons."}, "notes": ["Sites are numbered by element in the order of the structure's list, and are given only where an element's atoms differ by 0.05 e or more.", "A Bader charge is not an oxidation state: in a salt it's usually smaller, and in an alloy it also counts how the atoms share the space.", "Our own script averages the atoms' charges, and gives any maximum of the density on a bond between two like atoms of a non-metal or metalloid to those atoms.", "Electrons between the atoms, as in an electride, count as an atom's unless the density has a maximum there.", "The values leave out spin–orbit coupling."], "caution": "The crystal's structure or ground state is in some doubt; see the notes after the results.", "structure": {"cell": {"a": 6.383, "b": 8.949, "c": 6.304}, "sites": [["Zr", "4e", 0, 0.25, 0.1004], ["Zr", "8g", 0.25, 0.5542, 0.25], ["Pt", "4e", 0, 0.25, 0.5196], ["C", "4a", 0, 0, 0]], "relaxed_in": "r²SCAN", "starting_structure": "a calculated one from the Open Quantum Materials Database"}, "values": {"mean_charges_e": {"Zr": 1.66, "Pt": -2.71, "C": -2.27}, "charges_of_unlike_sites_e": {"Zr1": 1.61, "Zr2": 1.68}, "mean_basin_volumes_Å3": {"Zr": 14.3, "Pt": 32.1, "C": 14.9}}, "ground_state": {"method": "r²SCAN", "program": "our DFT code", "energy_above_hull_meV_per_atom": 17, "magnetic_order": "none"}, "notes_on_the_results": {"notes": ["The remaining notes are on the crystal's structure and ground state.", "The crystal lies 17 meV per atom above another structure of this formula, one from Alexandria in space group Cmcm."]}, "run_times": {"this_property": ["Our DFT code, r²SCAN single point with Bader charges (10 atoms, 8×8×8 k-mesh): 35 s on 4 vCPUs (Intel Xeon)."]}}